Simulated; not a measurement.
{"formula": "Al5As3S3", "space_group": "Pmm2", "property": "point defect", "of": {"defect": "interstitial S"}, "method": {"name": "HSE06 supercell at one k-point, with the atoms held where r²SCAN left them after a search in PBEsol, and corrected for its size", "program": "VASP 6.6.1, with our DFT code for the band gap and the permittivities, and pydefect 0.10.1 for the correction"}, "notes": ["Charges from 0 to −2 were calculated, in a supercell of 55 atoms whose images lie 9.6 Å apart. There, at one mean-value k-point, away from Γ, VASP relaxed nine defect structures with PBEsol, and then, with r²SCAN, the best at each charge that the defect held. A relaxation stops, often at its first step in the second functional, once it is predicted to gain under 4 meV more in the first or 8 meV in the second, and that gain is counted. One that runs out of steps may have up to 50 meV left. The size correction (after Kumagai and Oba) uses a static permittivity of 8.0 to 9.6 by axis.", "Only its likeliest places were calculated, so a lower one may have been missed. Only the nearest neighbours are listed, so longer bonds may be left out.", "The remaining notes are on the crystal's structure and ground state.", "The gap in r²SCAN is typically 20 to 30% too narrow, by our tests."], "caution": "Some of these results are doubtful; see the notes after them.", "structure": {"cell": {"a": 3.878, "b": 11.617, "c": 5.583}, "sites": [["Al", "1a", 0, 0, 0], ["Al", "2g", 0, 0.3462, 0.0311], ["Al", "2h", 0.5, 0.1755, 0.5045], ["As", "1c", 0.5, 0, 0.2621], ["As", "2g", 0, 0.178, 0.7641], ["S", "1b", 0, 0.5, 0.8066], ["S", "2h", 0.5, 0.3367, 0.2687]], "relaxed_in": "r²SCAN", "starting_structure": "a calculated one, made by putting other elements into a structure from the Materials Project or the Crystallography Open Database and relaxing it with the learned potential PET-OMat"}, "values": {"host_band_gap_eV": 2.31, "stable_charges": [0, -2], "further_charges_may_be_stable": true, "transition_levels": [{"charges": "0/-2", "above_valence_band_eV": 1.92, "below_conduction_band_eV": 0.38}]}, "ground_state": {"method": "r²SCAN", "program": "our DFT code", "energy_above_hull_meV_per_atom": 25, "magnetic_order": "none"}, "notes_on_the_results": {"notes": ["VASP then ran HSE06 on three of the defect's structures and on the perfect cell, with the atoms held. Those are the states that were stable in r²SCAN or might become so, and the hybrid hasn't tested any other charge. The valence-band top is the perfect cell's highest level, moved by r²SCAN's step from its k-point to the true top, and the gap of 2.3 eV is HSE06's by our DFT code.", "As the Fermi level rises through the gap, the defect's charge goes from 0 to −2. (0/−2) lies 1.92 eV above the valence-band top and 0.38 eV below the conduction-band bottom. It takes more than one electron at once (negative U), and there the charge −1 lies 0.72 eV higher. No positive state was found to be stable in the gap.", "Counting from the valence-band top, the study from r²SCAN's energies, in the same gap, has (0/−2) at 1.88 eV.", "At a charge of −2, it has 4 Al at 2.21 to 2.40 Å. At a charge of 0, it has 1 S at 2.14 Å and 2 Al at 2.33 to 2.40 Å, and one S atom has moved 1.2 Å away from it.", "No run was made at a positive charge, since the search stops where PBEsol shows no level of the defect's own for more holes, so such a state isn't ruled out. Not every starting structure settled in the search for a distortion that traps a hole at a charge of −2, so a lower state at a charge of −1 may have been missed."], "on_the_method": {"known_error": "This sort of defect wasn't checked systematically, but donors' levels deeper than 0.1 eV were 0.3 eV from measured ones on average, and anion vacancies' 0.5 eV."}}, "run_times": {"this_property": ["Our DFT code, r²SCAN single point (11 atoms, 32 k-points): 7 s on 4 vCPUs (AMD EPYC).", "Our DFT code, HSE06 single point with band energies (11 atoms, 32 k-points, bands at 4 k-points): 83 s on 16 vCPUs (AMD EPYC).", "Our DFT code, r²SCAN single point with band energies (11 atoms, 72 k-points, bands at 4 k-points): 14 s on 4 vCPUs (AMD EPYC).", "Our DFT code, r²SCAN DFPT Γ-point phonons, permittivity and Born charges with their ground state (11 atoms, 64 k-points, further k-points of its own for the field's response): 47 s on 16 vCPUs (AMD EPYC).", "pydefect, finite-size charge corrections, 17 runs: 2 to 4 s each on 4 vCPUs, summing to 44 s.", "Its runs, timed or not, include those on the perfect crystal, and the semilocal search for the defect's structures."]}}